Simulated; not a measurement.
{"formula": "Cu3TaSe4", "space_group": "P-43m", "property": "Bader charges", "method": {"name": "r²SCAN, with Bader's analysis of the density", "program": "our DFT code", "known_error": "In our tests on over 100 crystals, our DFT code's and VASP's mean charges of an element differed by 0.01 e in the median, and by about 0.3 e at most, in perchlorates, where our DFT code's match a calculation with all the electrons."}, "notes": ["A Bader charge is not an oxidation state: in a salt it's usually smaller, and in an alloy it also counts how the atoms share the space.", "Our own script averages the atoms' charges, and gives any maximum of the density on a bond between two like atoms of a non-metal or metalloid to those atoms.", "The values leave out spin–orbit coupling.", "The remaining notes are on the crystal's structure and ground state.", "r²SCAN puts Cu's and Ag's filled d levels too high, so such a compound's gap is typically 0.6 to 1.1 eV too narrow, and can close."], "values": {"mean_charges_e": {"Cu": 0.35, "Ta": 1.67, "Se": -0.68}, "mean_basin_volumes_Å3": {"Cu": 15.0, "Ta": 14.3, "Se": 30.7}}, "structure": {"cell": {"a": 5.668}, "sites": [["Cu", "3c", 0, 0.5, 0.5], ["Ta", "1b", 0.5, 0.5, 0.5], ["Se", "4e", 0.2512, 0.2512, 0.2512]], "relaxed_in": "r²SCAN", "starting_structure": "a calculated one from the Materials Project"}, "ground_state": {"method": "r²SCAN", "program": "our DFT code", "energy_above_hull_meV_per_atom": 0, "magnetic_order": "none"}, "run_times": {"this_property": ["Our DFT code, r²SCAN single point with Bader charges (8 atoms, 256 k-points): 10 s on 4 vCPUs (AMD EPYC)."]}}